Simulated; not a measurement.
{"formula": "Ca2Rh3AuSn4", "space_group": "P-4m2", "property": "plasma frequency and Fermi velocity", "method": {"name": "r²SCAN", "program": "The DFT code and BoltzTraP2 26.3.1", "known_error": "In our tests on 28 metals, its plasma frequencies missed the measured ones by 13% in the median and were mostly too high, most of all in the magnets Fe and FeSn, at 1.7 and 2.6 times the measured."}, "notes": ["BoltzTraP2 interpolated the bands from 1507 irreducible k-points. The sums over the Fermi surface are at 300 K, without spin–orbit coupling. The plasma frequency is Drude's, unscreened. All electrons are taken to have one mean free path λ, which isn't calculated. Correlations that make electrons heavier are left out."], "values": {"plasma_frequency_eV": 4.36, "rms_fermi_velocity_1e5_m_per_s": 5.13, "resistivity_times_mean_free_path_1e-16_ohm_m2": 13.8, "lowest_plasma_frequency_eV": 3.28, "highest_plasma_frequency_eV": 4.81, "resistivity_times_mean_free_path_along_best_axis_1e-16_ohm_m2": 11.3, "resistivity_times_mean_free_path_along_worst_axis_1e-16_ohm_m2": 25.2}, "structure": {"cell": {"a": 4.526, "c": 10.742}, "sites": [["Ca", "2g", 0, 0.5, 0.248], ["Rh", "1a", 0, 0, 0], ["Rh", "2g", 0, 0.5, 0.6272], ["Au", "1b", 0.5, 0.5, 0], ["Sn", "1c", 0.5, 0.5, 0.5], ["Sn", "1d", 0, 0, 0.5], ["Sn", "2g", 0, 0.5, 0.8661]], "relaxed_in": "r²SCAN", "starting_structure": "a calculated one from the Alexandria database"}, "ground_state": {"method": "r²SCAN", "program": "dft", "energy_above_hull_meV_per_atom": 90, "magnetic_order": "none"}, "notes_on_the_results": {"notes": ["The plasma frequency is 4.81 eV in the ab plane and 3.28 along c, with a root mean square of 4.36. On their own k-mesh, these sums have 0.61 states per eV and atom at the Fermi level.", "The resistivity times λ is 11.3 × 10⁻¹⁶ Ω m² in the ab plane and 25.2 along c, with a harmonic mean of 13.8."]}, "run_times": {"this_property": ["r²SCAN single point with band energies (10 atoms, 196 k-points, bands at 42 k-points): 30 s on 4 vCPUs (AMD EPYC).", "r²SCAN single point with band energies, 9 runs (10 atoms, 196 k-points): from 15 s (bands at 105 k-points) to 1.8 min (bands at 320 k-points) on 16 vCPUs, summing to 6.0 min.", "BoltzTraP2, band interpolation and Boltzmann transport, 5 runs (10 atoms, 9 bands): from 4 s (42 irreducible k-points) to 18 s (1,507 irreducible k-points) on 4 vCPUs (AMD EPYC), summing to 41 s.", "Together these used 1.7 vCPU-hours."]}}